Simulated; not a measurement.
{"step": "cyclo[CCHCHCHCHCH]* → cyclo[CCCHCHCHCH]* + H*", "face": "Ru(10-11)", "about": "Part of a network of reactions for the thermal atomic layer deposition of Ru on itself. The slab was cut from the crystal at rev-vdW-DF2's lattice (a = 2.711, c = 4.276 Å), and is 6.5 Å thick, with its lowest 50% of atoms held. In rev-vdW-DF2 its surface energy is 10% above that of the lowest face that was tried, (0001). In rev-vdW-DF2's tests of this slab with Cl, CO and an adatom, a finer k-mesh than the energies' moved an energy of adsorption by up to 0.02 eV (1.0%), a wider cell (where the site was the same) by 0.008 eV (0.4%), and more held layers by 0.09 eV (4.8%), where the percentages are of those energies' mean size.", "method": "Plane-wave PAW DFT in our DFT code. rev-vdW-DF2 made the structures and vibrations, from starts that learned potentials proposed, and r²SCAN+rVV10, optB88-vdW and RPBE are single points on those structures. optB88-vdW is close kin to rev-vdW-DF2, so their agreement shows little, and RPBE has no dispersion, so it binds large fragments too weakly. A star marks what is adsorbed. Each fragment is alone in its cell on a clean face, where a film that grows is crowded and rough. Energies are electronic, with no zero-point energy unless they say so. The slab is Ru56, with its lowest 28 atoms held, in a cell of 0.93 nm² by 25 Å, with a dipole correction. Its k-mesh is 2×2 shifted for structures and 3×3 for energies, which are extrapolated from a Gaussian smearing of 0.2 eV. Each energy had a search for lower electronic states. rev-vdW-DF2's also tested for a magnet, and the other methods have spin only where it found one. Wavenumbers are with the slab held still, so by the reduced mass the stretch of a bond to one of its atoms is too low, by up to about half where that atom is much the lighter. Reactants and products are each at their lowest found, and apart, from runs that aren't among those timed here. Atoms count as bonded within 1.22 times the sum of their covalent radii plus 0.1 Å, and hollows of different stacking aren't told apart.", "search": "The learned potential PET-MAD began 18 scans and 40 guesses with the bonds half made, and refined the lowest, which it also tried at 24 other places. Another learned potential climbed from 32 copies of the lowest tops. DFT tried 3 of the lowest paths, and a lower one may exist. Moves between sites and conformers are taken to be faster than the step. One calculator jumped between all these structures, which is the likely cause of any warning on its trajectory's energy.", "known_errors": ["Against 15 barriers of small molecules on Ru, Rh, Ir and NiAl, derived from measurements (three are those of functionals that match molecular beams, one of them RPBE), the mean absolute error was 0.41 eV (46% of the mean size) in rev-vdW-DF2, 0.50 (55%) in r²SCAN+rVV10, 0.35 (39%) in optB88-vdW and 0.16 (18%) in RPBE. On average rev-vdW-DF2 put the 7 from the gas 0.56 eV (77%) too low, the 5 splittings on the surface 0.29 eV (31%) too low and the 3 recombinations 0.28 eV (22%) too high. In rev-vdW-DF2, 29 differences between them of over 0.2 eV (0.87 on average) were 58% off, and 86% had the right sign. So rev-vdW-DF2 missed our pass mark (0.2 eV and 25%, with differences under 50% off and 85% right in sign). RPBE met it. Trends between faces are barely tested. No measured case had a halogen, a precursor or a large ligand, or was on Mo or a silicide.", "A random 162 steps were searched again on PET-MAD alone, about three times as hard and from another seed. In rev-vdW-DF2 its top was over 0.1 eV lower (about 14% of a typical barrier) in 24, and that much higher in 11. Only 10 of the lower ones were converged saddles that lead to the products, and those were at most 0.5 eV lower.", "As a test of the program alone, VASP made r²SCAN+rVV10 single points on the same structures for 1099 steps of smaller fragments without spin. Its barriers differed from our DFT code's by a mean 0.004 eV (0.6% of their mean size), and by at most 0.03."], "outcome": "The top is a saddle that was converged on DFT's forces, with a negative curvature along its mode. DFT relaxations from its two sides gave the structures before and after it. Those could stop at 0.05 eV/Å, so either may be a shelf and no true minimum.", "top_above_the_reactants_eV": {"rev-vdW-DF2": 0.48, "r²SCAN+rVV10": 0.5, "optB88-vdW": 0.51, "RPBE": 0.5, "range": "0.03 eV, 6% of their mean size (0.03 eV without RPBE)"}, "reaction_energy_eV": {"rev-vdW-DF2": -0.23, "r²SCAN+rVV10": -0.28, "optB88-vdW": -0.19, "RPBE": -0.21, "range": "0.09 eV, 40% of their mean size (0.09 eV without RPBE)", "signs": "agree"}, "rates": {"about": "By transition-state theory, at kT/h over the highest in free energy of the top and the two sides, with no tunnelling, diffusion or count of equivalent paths. Where two fragments meet, a constant is per site, and is to be multiplied by both coverages. The adsorbate's atoms vibrate harmonically on a rigid slab, with imaginary modes and those under 50 cm⁻¹ raised to that, which understates the entropy of what is loosely bound.", "°C": [200, 300, 400], "forward": {"rev-vdW-DF2_zero_point_change_to_the_top_eV": -0.13, "rev-vdW-DF2_prefactor_over_the_top_at_300_°C_per_s": "1.1e+13", "log10_rate_constant_per_s": {"rev-vdW-DF2": [9.3, 10.0, 10.5], "r²SCAN+rVV10": [9.0, 9.8, 10.3], "optB88-vdW": [9.0, 9.8, 10.3], "RPBE": [9.1, 9.8, 10.4], "range": [0.3, 0.2, 0.2], "range_without_RPBE": [0.3, 0.2, 0.2]}}, "backward": {"rev-vdW-DF2_zero_point_change_to_the_top_eV": -0.03, "rev-vdW-DF2_prefactor_over_the_top_at_300_°C_per_s": "1.2e+13", "log10_rate_constant_per_s": {"rev-vdW-DF2": [5.8, 7.1, 8.1], "r²SCAN+rVV10": [5.0, 6.5, 7.5], "optB88-vdW": [5.9, 7.2, 8.1], "RPBE": [5.8, 7.1, 8.1], "range": [0.9, 0.7, 0.6], "range_without_RPBE": [0.9, 0.7, 0.6]}}}, "in_rev-vdW-DF2": {"apart": {"cyclo[CCHCHCHCHCH]*": "C to 2 Ru (×2); C to 1 Ru (×4)", "cyclo[CCCHCHCHCH]*": "C to 2 Ru (×2); C to 1 Ru (×4)", "H*": "H to 3 Ru"}, "along_the_path": {"before": {"eV_against_the_top_on_the_structures_mesh": -0.48, "parting_C10–H11_Å": 1.13, "bonded": "C to 2 Ru (×2); C to 1 Ru (×4)"}, "top": {"eV_against_the_top_on_the_structures_mesh": 0.0, "parting_C10–H11_Å": 1.63, "bonded": "C to 2 Ru (×2); C to 1 Ru (×4); H to 1 Ru"}, "after": {"eV_against_the_top_on_the_structures_mesh": -0.69, "parting_C10–H11_Å": 3.18, "bonded": "C to 2 Ru (×2); C to 1 Ru (×4); H to 3 Ru"}}, "at_the_top": {"bonds_to_the_slab_Å": {"C1–Ru(s)": [2.08, 2.15], "C2–Ru(s)": [2.17], "C4–Ru(s)": [2.4], "C6–Ru(s)": [2.37], "C8–Ru(s)": [2.18], "C10–Ru(s)": [2.09, 2.16], "H11–Ru(s)": [1.68]}, "own_bonds_Å": {"C1–C2": 1.45, "C2–C4": 1.47, "C4–C6": 1.42, "C6–C8": 1.47, "C1–C10": 1.45, "C8–C10": 1.45}, "bader_charge_e": -0.76, "bader_charges_e": {"C1": -0.27, "C2": -0.11, "C4": -0.1, "C6": -0.1, "C8": -0.1, "C10": -0.23}, "work_function_eV": {"clean": 5.2, "with_it": 4.5}, "d_band_centre_of_the_bonded_atoms_when_clean_eV": -1.38, "largest_move_of_a_slab_atom_Å": 0.16, "wavenumbers_cm-1": "858i 109 202 208 270 336 407 421 478 494 577 579 662 741 789 797 855 879 938 942 965 1112 1118 1263 1283 1314 1353 1416 1751 3048 3050 3062 3073", "structure_Å": "C1 0.00 0.00 1.40; C2 1.15 0.73 1.88; H3 1.05 1.76 2.26; C4 2.39 0.01 2.19; H5 3.18 0.54 2.72; C6 2.40 -1.41 2.19; H7 3.21 -1.93 2.72; C8 1.18 -2.16 1.88; H9 1.09 -3.18 2.27; C10 0.02 -1.44 1.41; H11 -1.35 -2.22 1.80; Ru(s) 1.15 0.66 -0.29; Ru(s) -1.49 0.67 0.12; Ru(s) 3.41 -0.73 0.15; Ru(s) 1.16 -2.13 -0.30; Ru(s) -1.49 -2.12 0.13"}}, "run_times": ["a search for a fragment's poses with the learned potential PET-MAD (67 atoms): 338 s on 16 vCPUs (AMD EPYC).", "a search for a step's saddles with the learned potential PET-MAD (67 atoms): 727 s on 16 vCPUs (Intel Xeon).", "rev-vdW-DF2 search for a saddle and its ends in our DFT code, with the learned potential PET-MAD choosing the steps (67 atoms): 1,832 s on 16 vCPUs (Intel Xeon).", "rev-vdW-DF2 relaxation of a slab in our DFT code (56 atoms): 27 s on 16 vCPUs (AMD EPYC).", "rev-vdW-DF2 single point on a slab in our DFT code, with a search for lower electronic states, 3 runs (56 to 67 atoms): 19 to 386 s each on 16 vCPUs (AMD EPYC).", "r²SCAN+rVV10 single point on a slab in our DFT code, with a search for lower electronic states, 2 runs (56 to 67 atoms): 107 to 225 s each on 16 vCPUs (AMD EPYC).", "optB88-vdW single point on a slab in our DFT code, with a search for lower electronic states, 2 runs (56 to 67 atoms): 57 to 68 s each on 16 vCPUs (AMD EPYC, Intel Xeon).", "RPBE single point on a slab in our DFT code, with a search for lower electronic states, 2 runs (56 to 67 atoms): 29 to 66 s each on 16 vCPUs (AMD EPYC, Intel Xeon).", "searches for saddles and their ends with a learned potential, and not DFT (67 atoms): 24 s on one shared H100.", "rev-vdW-DF2 force constants of an adsorbate by finite differences in our DFT code, 2 runs (67 atoms): 613 to 1,028 s each on 16 vCPUs (AMD EPYC, Intel Xeon)."]}